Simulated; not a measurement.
{"formula": "SrLaMgTaO6", "space_group": "Pc", "property": "refractive index and optical absorption", "method": {"name": "r²SCAN by independent particles, moved to HSE06's gap, without excitons, local fields, phonons or spin–orbit coupling", "program": "dft", "known_error": "In our tests on 54 crystals with direct gaps over 1.2 eV, it missed the refractive index measured below the gap by 3% on average, while Abbe numbers were about a quarter too high, and absorption near the edge was often only half the measured."}, "notes": ["r²SCAN misplaces the f levels of La, so the transitions from or to them are unreliable.", "The onsets share the error of HSE06's gap. In our tests on 35 oxides of early transition metals to which it gave over 4 eV, HSE06's gap was always wider than the measured one, mostly an edge of absorption, by 1.0 eV on average.", "The remaining notes are on the crystal's structure and ground state.", "In a wide-gap oxide of Ti, V, Nb, Ta, Mo or W, the gap in r²SCAN is typically 0 to 15% below the measured edge of absorption, by our tests."], "caution": "Some of these results are doubtful; see the notes after them.", "values": {"refractive_index_at_long_wavelengths": 2.0, "electronic_permittivity": 3.99, "refractive_index_at_589_nm": 2.03, "refractive_index_at_589_nm_by_polarisation": {"at 19° from c": 2.02, "along b": 2.03, "at 16° from a": 2.04}, "birefringence_at_long_wavelengths": 0.019, "birefringence_at_589_nm": 0.02, "abbe_number": 40, "onset_of_direct_absorption_at_1_per_μm_eV": 5.96, "onset_above_band_gap_eV": 0.13, "onset_of_direct_absorption_at_10_per_μm_eV": 6.15, "direct_absorption_at_589_nm_per_μm": 0, "efficiency_of_an_ideal_solar_cell_0.5_μm_thick_by_direct_absorption_percent": 0.0}, "structure": {"cell": {"a": 5.629, "b": 5.666, "c": 9.751, "beta": 125.24}, "sites": [["Sr", "2a", 0, 0.2248, 0], ["La", "2a", 0.4856, 0.2854, 0.4982], ["Mg", "2a", 0.2448, 0.248, 0.7501], ["Ta", "2a", 0.7448, 0.247, 0.2497], ["O", "2a", 0.0004, 0.4804, 0.7882], ["O", "2a", 0.068, 0.0427, 0.2914], ["O", "2a", 0.4407, 0.4652, 0.2169], ["O", "2a", 0.5013, 0.0345, 0.7092], ["O", "2a", 0.5651, 0.2691, 0.0067], ["O", "2a", 0.9074, 0.2355, 0.4943]], "relaxed_in": "r²SCAN", "starting_structure": "a calculated one from the Materials Project"}, "ground_state": {"method": "r²SCAN", "program": "dft", "energy_above_hull_meV_per_atom": 0, "magnetic_order": "none"}, "notes_on_the_results": {"notes": ["Every transition is moved up by 1.19 eV, which makes the least direct gap 5.83 eV, as in HSE06. That is also its band gap.", "The transition across r²SCAN's least direct gap, at Γ, is weak: its Kane energy 2|p|²/m is 0.12 eV, as a mean over polarisations. The first transition at that point whose mean Kane energy is 1 eV or more lies 0.43 eV higher.", "The polarisations' onsets lie close together: their spread, from where one reaches 1 per μm to where all do, is 0.07 eV.", "Up to 13 eV, the mean ε₂, smoothed, has peaks of 6.0 at 7.2 eV, 4.6 at 10.2 eV and 5.3 at 12.4 eV.", "Spin–orbit coupling, which is left out, narrows the least direct gap by 0.06 eV, and may move the onsets by as much."]}, "run_times": {"this_property": ["HSE06 single point with band energies (20 atoms, 24 k-points, bands at 6 k-points): 35 s on 16 vCPUs (AMD EPYC).", "r²SCAN single point with independent-particle optics, 2 runs (20 atoms, 72 k-points): 70 s (1 k-point for the optics, 81 empty bands) and 15 min (101 empty bands) on 4 vCPUs (AMD EPYC).", "Together these used 72 vCPU-minutes."]}}